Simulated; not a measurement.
{"material": "anatase TiO₂ with 2 Ga for Ti and 2 interstitial Li in 8 formula units, in the lowest arrangement found, stress-free", "wanted": "its permittivity, soft modes and gap, as a capacitor's dielectric", "series": ["anatase TiO₂ with 2 Ga for Ti in 8 formula units, made neutral, in the lowest arrangement found, stress-free: what makes it neutral changes", "anatase TiO₂ with 2 M for Ti and 2 interstitial Li in 8 formula units, in the lowest arrangement found, stress-free: M changes", "anatase TiO₂ with n times 1 Ga for Ti and 1 interstitial Li, in the lowest arrangement found, stress-free: the share changes"], "method": "Plane-wave PAW DFT in VASP 6.6.1 (a patched build, r10 and r13), at 0 K and without spin, in a neutral periodic cell, Ti₆Ga₂Li₂O₁₆. It has a cutoff of 600 eV, mostly the GW potentials, a correction for Pulay stress, and 8 k-points, moved a quarter of a step off Γ. The learned potential PET-MAD relaxed all 27 distinct arrangements of the added and missing atoms. It then searched for distortions from 201 shaken starts, and PBEsol relaxed its lowest 6 minima and went on from the lowest. The arrangements had two searches, of which the second and longer favoured symmetric ones, and replaced the first only if PBEsol put it 3 meV per formula unit lower. As the cell repeats, its added Ga and Li atoms form endless rows of sites under 4 Å apart. Each functional relaxed the atoms and the lattice itself, and went on downhill wherever a vibration at Γ was unstable, alone or with a strain, whose stiffness was taken from the learned potential. So only distortions with this cell's period were tried. Force constants are by central differences: along all 75 directions in PBEsol, and along the soft and polar ones (17 in r²SCAN+rVV10 and 17 in the LDA) in the others, with PBEsol's between the rest. Optical permittivities and Born charges are by perturbation theory, which VASP doesn't have for meta-GGAs. So each permittivity that is labelled r²SCAN+rVV10 has that functional's structure and forces, but PBEsol's optical part and Born charges on that structure. For fields of 1 MV/cm, the atoms are relaxed at fixed strain under the field's forces on their zero-field Born charges, with the symmetry that the field leaves. Gaps are on a finer mesh through Γ. A hybrid's is for the r²SCAN+rVV10 structure, as PBEsol's gap there plus the hybrid's change from it on a coarse mesh. The dielectric-dependent hybrid is PBE0 with its share of exact exchange set to 1 over PBEsol's mean optical permittivity there. In r²SCAN+rVV10 the force on an atom of Ga has a numerical ripple as it crosses the real-space grid. That was measured by sliding the whole crystal rigidly, at one k-point, and taken off the force constants, though some of it remains in the structure and in the values in a field. ", "definitions": "Permittivities are relative and at fixed strain, for one domain with classical ions at 0 K, and have no part from moving walls, hopping defects or carriers. a, b and c are the conventional axes of the ideal anatase structure, as this cell deforms them. Where it shears them, values along a, b and c are along the three perpendicular directions that lie nearest to them. A mean is a third of the trace. A numerical range is for every force constant being 0.1 eV/Å² stiffer or softer, and a permittivity is given as over a value where a direction that carries a dipole is too flat to resolve. The permittivity between two fields is the change in electric displacement over the change in field, each applied to the relaxed cell. An axis's soft mode is the lowest transverse vibration that gives at least a tenth of the ions' permittivity along it, or else the one that gives most. Where several give about a tenth, a slight change in the forces can change which that is. A negative frequency is an imaginary one. A polar distortion is one that allows a polarisation which the ions on their ideal sites wouldn't, and may be only a dopant's off-centring. Shifts are from the nearest ideal sites, less the anions' mean shift. Their polarisation has no part from the electrons, and includes that of the atoms that move around a dopant or vacancy, which isn't ferroelectricity. Space groups hold within 0.012 Å, and coordinations are Hoppe's effective ones. A cell's framework is the bonds of the cations on Ti's sites, up to 1.3 times each one's mean length. The cell counts as its phase while it keeps most of the ideal framework's bonds, gains few others, and keeps roughly its shape, so it may be tilted, distorted, or rebuilt around a dopant.", "known_errors": ["Against measurements, where the first method is judged by marks that were set beforehand. In these checks alone, a cell with any polar distortion counts as having a 1/ε of 0, since none of the measured crystals is ferroelectric.", "1/ε of rutile, anatase, SnO₂ and GeO₂ at room temperature, in r²SCAN+rVV10, PBEsol and the LDA: 7 values are off by a mean 27%, 31% and 21%, or with signs −23%, −31% and −19% (mark 20%). That misses.", "1/ε of rutile, titanates and BaZrO₃ under 50 K, in r²SCAN+rVV10, PBEsol and the LDA: 6 values are off by a mean 32%, 49% and 31%, or with signs −27%, −49% and −2.7% (mark 20%). That misses.", "1/ε between undoped oxides or their axes, in r²SCAN+rVV10, PBEsol and the LDA: 20 changes are off by 23%, 24% and 26% of their mean size (mark 50%); the sign is right in 20, 20 and 20 of 20 (mark 80%). That passes. Scored again afterwards, with each polar cell's own permittivity: 20 changes are off by 24%, 26% and 26% of their mean size; the sign is right in 20, 19 and 20 of 20.", "1/ε with doping or alloying, in rutile, perovskites and MgO, where Al in rutile has only a sign, in r²SCAN+rVV10, PBEsol and the LDA: 7 changes are off by 132%, 122% and 136% of their mean size (mark 50%); the sign is right in 8, 5 and 7 of 10 (mark 80%). That misses. Scored again afterwards, with each polar cell's own permittivity: 7 changes are off by 62%, 72% and 63% of their mean size; the sign is right in 8, 6 and 7 of 10.", "SrTiO₃'s permittivity between ±1 MV/cm at room temperature, from a fit that is probably extrapolated, and which of two directions in rutile a field lowers more, in r²SCAN+rVV10, PBEsol and the LDA: 1 value is off by 39%, 54% and 17%, or with signs 39%, 54% and 17% (mark 30%); the sign is right in 1, 1 and 1 of 1 (mark 100%). That misses.", "Undoped oxides' soft modes at room temperature, in r²SCAN+rVV10, PBEsol and the LDA: 11 values are off by a mean 17%, 27% and 15%, or with signs −14%, −27% and −9% (mark 15%). That misses.", "Undoped oxides' lattice constants at room temperature, in r²SCAN+rVV10, PBEsol and the LDA: 12 values are off by a mean 0.2%, 0.3% and 1.2%, or with signs −0.2%, −0.3% and −1.2% (mark 0.5%). That passes.", "Undoped oxides' optical permittivity, which for the first method is PBEsol's on its structure, in r²SCAN+rVV10, PBEsol and the LDA: 7 values are off by a mean 15%, 16% and 15%, or with signs 15%, 16% and 15% (mark 10%). That misses.", "Undoped oxides' gaps, mostly optical ones, in HSE06, the dielectric-dependent hybrid, r²SCAN+rVV10, PBEsol and the LDA: 18 values are off by a mean 8%, 6%, 29%, 42% and 40%, or with signs −2.6%, 3.0%, −29%, −42% and −40% (mark 10%); 11 changes are off by 38%, 20%, 38%, 48% and 43% of their mean size (mark 50%); the sign is right in 10, 11, 10, 9 and 10 of 11 (mark 80%). That passes.", "A ferroelectric cell's permittivity is that of one frozen domain. So a dopant or strain that makes it more polar can lower it here, and yet raise it at room temperature, by bringing the Curie point nearer. No such permittivity has a check against measurements.", "A finer k-mesh moved a soft mode's force constant by up to 0.1 eV/Å² in rutile, anatase and SrTiO₃, which is about 3% of a permittivity of 100, and 30% of one of 1,000. Equivalent axes can differ by as much. Four cases were repeated whole on finer meshes, which moved their gaps by under 1%.", "In the first 63 repeats in Quantum ESPRESSO, with other potentials, PBEsol's 1/ε differed by a median 3%. Soft crystals differed more: KTaO₃'s permittivity was about 330 here and 2,500 there, and BaO's 109 and 75.", "A doped cell is one arrangement, and not an average over them. So the arrangement, and the cell's shape, can decide the sign of a change, and of a trend with the share.", "The learned potential slightly favours polar forms. Of the first 135 cells that were searched again from another seed, two ended lower, by 1 and 4 meV per formula unit. "], "static_permittivity_along_a_b_c": {"r²SCAN+rVV10": [47.7, 81.0, 24.7], "PBEsol": [53.0, 101, 25.3], "LDA": [41.9, 63.0, 23.8]}, "mean_static_permittivity": {"r²SCAN+rVV10": 51.1, "PBEsol": 59.8, "LDA": 42.9}, "optical_permittivity_along_a_b_c": {"PBEsol on the r²SCAN+rVV10 structure": [5.82, 6.18, 5.55], "PBEsol": [5.79, 6.17, 5.54], "LDA": [5.81, 6.19, 5.53]}, "along b (the most polarisable axis in PBEsol)": {"static_permittivity's_numerical_range": {"r²SCAN+rVV10": [78.3, 84.0], "PBEsol": [96.6, 107], "LDA": [61.5, 64.7]}, "permittivity_between_fields_of_±1_MV_per_cm": {"r²SCAN+rVV10": 76.6, "PBEsol": 87.4, "LDA": 60.8}, "polarisation_gained_in_each_field_uC_per_cm2": {"r²SCAN+rVV10": [6.69, 6.69], "PBEsol": [7.65, 7.65], "LDA": [5.29, 5.29]}, "energy_stored_in_each_field_J_per_cm3": {"r²SCAN+rVV10": [3.24, 3.24], "PBEsol": [3.55, 3.55], "LDA": [2.58, 2.58]}}, "soft_mode_along_a_b_c_per_cm": {"r²SCAN+rVV10": [200, 117, 358], "PBEsol": [189, 102, 132], "LDA": [202, 129, 353]}, "its_share_of_the_ions'_permittivity": {"r²SCAN+rVV10": [0.25, 0.61, 0.15], "PBEsol": [0.42, 0.69, 0.11], "LDA": [0.3, 0.46, 0.1]}, "the_cell's_lowest_and_highest_optical_vibration_per_cm": {"PBEsol": [38, 780]}, "gap_eV": {"r²SCAN+rVV10": 2.47, "PBEsol": 2.1, "LDA": 2.07, "HSE06": 3.62, "dielectric-dependent hybrid": 3.63}, "dielectric-dependent_hybrid's_share_of_exact_exchange": 0.171, "space_group": {"r²SCAN+rVV10": "P-1", "PBEsol": "P-1", "LDA": "P-1"}, "a_b_c_A": {"r²SCAN+rVV10": [3.871, 3.797, 9.372], "PBEsol": [3.871, 3.792, 9.435], "LDA": [3.837, 3.76, 9.343]}, "angles_deg": {"r²SCAN+rVV10": [89.9, 89.8, 90.0], "PBEsol": [89.8, 89.8, 90.0], "LDA": [89.8, 89.8, 90.0]}, "volume_per_formula_unit_A3": {"r²SCAN+rVV10": 34.44, "PBEsol": 34.63, "LDA": 33.7}, "mean_polar_shift_of_Ti_along_a_b_c_A": {"r²SCAN+rVV10": [0.0, 0.0, 0.0], "PBEsol": [0.0, 0.0, 0.0], "LDA": [0.0, 0.0, 0.0]}, "what_explains_them_in_r²SCAN+rVV10": {"by_element": {"Ti": {"mean_bond_A": 1.954, "shortest_bond_A": 1.906, "coordination": 6.0, "largest_shift_A": 0.06, "mean_PBEsol_born_charge_along_a_b_c_e": [5.91, 6.33, 5.29]}, "Ga": {"mean_bond_A": 1.976, "shortest_bond_A": 1.949, "coordination": 6.0, "largest_shift_A": 0.04, "mean_PBEsol_born_charge_along_a_b_c_e": [4.0, 3.8, 3.76]}, "O": {"largest_shift_A": 0.11, "mean_PBEsol_born_charge_along_a_b_c_e": [-2.84, -2.97, -2.59]}, "Li": {"mean_bond_A": 1.919, "shortest_bond_A": 1.911, "coordination": 4.1, "largest_shift_A": 0.26, "mean_PBEsol_born_charge_along_a_b_c_e": [0.98, 0.98, 1.07]}}, "framework's_bonds": {"ideal": 48, "lost": 0, "new": 0}, "valence_edge": {"over_the_mean_potential_at_the_oxygen_cores_eV": 122.28, "elements'_shares": {"O": 0.97}}, "conduction_edge": {"over_the_mean_potential_at_the_oxygen_cores_eV": 124.75, "elements'_shares": {"Ti": 0.98}}}, "changes": {"from": "anatase TiO₂, stress-free", "1000 over the mean static permittivity": {"r²SCAN+rVV10": -1.4, "PBEsol": -2.6, "LDA": 0.9, "methods_agree_on_the_sign": "no"}, "the permittivity between fields of ±1 MV/cm along the most polarisable axis": {"r²SCAN+rVV10": 19.3, "PBEsol": 24.8, "LDA": 7.7, "methods_agree_on_the_sign": "yes"}, "the gap, in eV": {"r²SCAN+rVV10": -0.08, "PBEsol": -0.04, "LDA": -0.04, "HSE06": -0.07, "dielectric-dependent hybrid": 0.13, "methods_agree_on_the_sign": "no"}}, "r²SCAN+rVV10_structure": {"cell_A": [[3.87, 3.796, 0.012], [3.873, -3.799, 0.003], [-0.018, -0.011, -9.372]], "fractional_positions": {"Ti": "0.9894 0.4988 0.5015; 0.5033 0.0029 0.5061; 0.2478 0.2510 0.2496; 0.2467 0.7471 0.7439; 0.7606 0.2512 0.7485; 0.5022 0.4990 0.0004", "Ga": "0.9989 0.9944 0.0025; 0.7511 0.7556 0.2475", "O": "0.0038 0.5047 0.2905; 0.0006 0.5004 0.7094; 0.0021 0.9997 0.7870; 0.4944 0.9994 0.2927; 0.2663 0.2406 0.0384; 0.2484 0.2502 0.4615; 0.5014 0.9989 0.7149; 0.0142 0.9936 0.2113; 0.2486 0.7511 0.5351; 0.2556 0.7506 0.9573; 0.5016 0.4998 0.7885; 0.7494 0.2496 0.5406; 0.7358 0.7564 0.0387; 0.7479 0.7503 0.4630; 0.7462 0.2453 0.9595; 0.4837 0.5094 0.2116", "Li": "0.5006 0.9979 0.9725; 0.2494 0.7521 0.2775"}}, "run_times": ["a search with the learned potential PET-MAD (26 atoms): 141 s on 16 vCPUs (AMD EPYC).", "a search with the learned potential PET-MAD (26 atoms): 201 s on 32 vCPUs (AMD EPYC).", "PBEsol relaxation in VASP, 7 runs (26 atoms): 209 to 377 s each on 16 vCPUs (AMD EPYC, Intel Xeon).", "PBEsol forces on displaced atoms in VASP, 4 runs (26 atoms): 931 to 1,448 s each on 16 vCPUs (AMD EPYC).", "r²SCAN+rVV10 relaxation in VASP (26 atoms): 901 s on 16 vCPUs (AMD EPYC).", "PBEsol permittivity and Born charges by perturbation theory in VASP, 2 runs (26 atoms): 646 to 819 s each on 16 vCPUs (AMD EPYC).", "r²SCAN+rVV10 forces on displaced atoms in VASP, 6 runs (26 atoms): 478 to 1,278 s each on 16 vCPUs (AMD EPYC, Intel Xeon).", "r²SCAN+rVV10 forces on a crystal that slides across the grid in VASP, 4 runs (26 atoms): 189 to 945 s each on 16 vCPUs (AMD EPYC, Intel Xeon).", "r²SCAN+rVV10 relaxation under constant forces in VASP (26 atoms): 1,356 s on 16 vCPUs (AMD EPYC).", "r²SCAN+rVV10 levels on a fine mesh in VASP (26 atoms): 550 s on 16 vCPUs (AMD EPYC).", "PBEsol relaxation under constant forces in VASP (26 atoms): 184 s on 16 vCPUs (Intel Xeon).", "PBEsol levels on a fine mesh in VASP, 2 runs (26 atoms): 361 to 373 s each on 16 vCPUs (AMD EPYC).", "LDA relaxation in VASP (26 atoms): 334 s on 16 vCPUs (AMD EPYC).", "LDA forces on displaced atoms in VASP, 3 runs (26 atoms): 126 to 562 s each on 16 vCPUs (AMD EPYC, Intel Xeon).", "LDA permittivity and Born charges by perturbation theory in VASP (26 atoms): 778 s on 16 vCPUs (Intel Xeon).", "LDA relaxation under constant forces in VASP (26 atoms): 145 s on 16 vCPUs (AMD EPYC).", "LDA levels on a fine mesh in VASP (26 atoms): 313 s on 16 vCPUs (AMD EPYC).", "HSE06 single point in VASP (26 atoms): 652 s on 32 vCPUs (AMD EPYC).", "dielectric-dependent hybrid single point in VASP (26 atoms): 594 s on 32 vCPUs (AMD EPYC)."]}